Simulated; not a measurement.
{"material": "amorphous SiO₂/largely crystalline HfO₂ with an oxide layer of 75% Al and 25% Ca", "family": "dipole layers between amorphous silica and largely crystalline hafnia", "design": {"dopant": "Ca", "codopant": "Al", "share": 75}, "added_cations_1e14_per_cm2": {"Al": 5.44, "Ca": 1.81}, "method": "Learned potentials made this structure. NEP89 quenched the two films, and PET-MAD relaxed them, and then, with every mass set to 25 u, melted the middle of the stack at 5000 K, held it at 3200 K for 4.5 ps, cooled it to 1400 K in 9 ps and then to 100 K, and relaxed it. r²SCAN at 500 eV (PAW, Γ point, dipole correction) then relaxed it for up to 12 steps, towards 0.12 eV/Å. Atoms tagged 0 stayed where the potentials put them, and those tagged 2 moved as one body. The undoped stacks' and crystalline oxides' values were calculated beforehand in the DFT code, with the same PAW files. A threshold shift is the vacuum step of a blank, which is the same stack with a layer of HfO₂, less this stack's.", "check_against_measurements": "This method missed its check: for six elements, differences between mean shifts were 0.32 V off, where 0.25 was allowed and predicting no change gives 0.44. That supports a large change's direction, and not its size. The other quantities are unchecked. Measured with Al alone, in other stacks: +40 mV for each 10¹⁴/cm² (Suarez-Segovia et al., IEEE Electron Device Letters), and +0.12 V for 0.56 nm of its oxide (Zheng et al., IEEE Transactions on Electron Devices, 2022). No measured shift was compared for Ca.", "limits": "There is no silicon channel, gate metal or fixed charge, and the layer was put at the interface by hand. The potentials have no explicit long-range electrostatics. PET-MAD's energies favour large dipoles more than r²SCAN's do, so it probably exaggerates differences between layers. The slab's free faces can set its gap. The melt's height is fixed by an assumed volume for each oxide, which the added thickness mostly repeats.", "note": "This is one small glass. Its step scatters from glass to glass by 0.6 to 1.2 V, depending on the layer, so only the mean of many is a prediction. A state's shares are as the DFT code divides it among the atoms, and another division would give other shares.", "zero_of_the_shifts": "The blank only adds HfO₂ to HfO₂, which should shift nothing, yet its vacuum step lies 0.26 ± 0.05 V from that of the stack with no layer, for an unknown cause. So the zero of these shifts is unsure by about that much, and those from the blank were mostly more negative than the measured ones. This layer's mean shift is negative from the blank and positive from the stack with no layer, so the calculation doesn't show which way it moves a threshold.", "threshold_shift_of_all_cells_V": {"mean": -0.211, "standard_error": 0.076, "cells": 126, "mean_from_the_stack_with_no_layer": 0.06}, "r2SCAN": {"vacuum_step_hafnia_less_silica_eV": -1.497, "slab_gap_eV": 3.468, "highest_filled_state_shares": {"Si": 0.04, "O": 0.94, "Hf": 0.0, "Al": 0.0, "Ca": 0.01}, "lowest_empty_state_shares": {"Si": 0.0, "O": 0.39, "Hf": 0.61, "Al": 0.0, "Ca": 0.0}, "threshold_shift_V": -0.524, "largest_force_left_eV_per_angstrom": 0.054, "dopants": {"Al": {"effective_coordination_number": 3.91, "oxygen_bond_angstrom": 1.761, "share_of_its_oxygens_on_Si": 0.22, "share_of_its_oxygens_on_Hf": 0.78}, "Ca": {"effective_coordination_number": 4.87, "oxygen_bond_angstrom": 2.372, "share_of_its_oxygens_on_Si": 0.58, "share_of_its_oxygens_on_Hf": 0.67}}, "Si_O_Si_bridges": 44, "oxygens_on_one_Si": 8, "O_O_bonds": 0}, "structure_from_the_learned_potentials": {"cell_angstrom": [10.5, 10.5, 29.0], "elements": "Si O O Si O O Si O O O O O O O O O O O Si Si O Si O O O O Si Si O O Si O O Si Si O Si O Si Si O O O O Si Si O O O O O O O Si Si O O O Si Si Si O O Si O O O Si O O O Si O Hf Hf O Hf O O O Hf O O Hf O O O O O O Hf Hf Hf O O O O Hf O Hf Hf O O Hf Hf O O Hf O Hf Hf O Hf O Hf O Hf O O O O O Hf O O Hf O O O Hf O O O O O O O O O O O Hf O Hf O Al Al Ca Al O Al O Al O O O Al Ca O O O O O", "tags": "1101100101110010011011110110010001000101000001111001001000110110100010101112221221122122211212112222111212211222211211112211221211212112212211121111111111111111111", "positions_angstrom": [[3.996, 9.94, 11.726], [3.589, 6.818, 9.902], [6.627, 9.704, 5.626], [9.402, 2.299, 11.969], [7.702, 6.2, 12.534], [6.718, 4.893, 7.82], [4.509, 2.993, 8.533], [5.89, 2.91, 9.361], [7.6, 8.615, 7.918], [9.381, 10.243, 16.002], [5.224, 6.008, 11.748], [9.1, 8.904, 10.174], [5.556, 5.339, 5.483], [1.045, 4.351, 6.144], [4.264, 9.928, 10.126], [8.348, 3.036, 8.484], [1.243, 9.675, 5.757], [7.311, 4.791, 10.399], [1.104, 6.312, 11.393], [0.204, 8.68, 6.534], [4.029, 8.367, 12.09], [5.918, 0.176, 14.029], [2.591, 0.19, 12.024], [1.026, 7.658, 10.424], [4.457, 6.346, 7.603], [8.303, 1.305, 11.475], [3.872, 6.881, 11.494], [7.862, 9.688, 6.703], [9.864, 2.401, 6.447], [1.156, 5.042, 10.403], [4.021, 10.445, 8.643], [7.293, 3.114, 6.035], [2.915, 6.08, 5.51], [0.898, 3.464, 10.089], [3.371, 5.82, 8.665], [4.822, 3.277, 6.954], [7.117, 3.914, 9.064], [0.246, 1.331, 12.461], [1.555, 5.878, 6.399], [6.768, 6.059, 11.241], [3.652, 4.265, 9.083], [3.831, 10.454, 5.522], [1.917, 5.953, 7.981], [3.85, 1.557, 8.732], [6.113, 4.17, 6.482], [1.859, 1.64, 12.256], [6.88, 7.364, 10.236], [10.31, 6.507, 12.321], [5.178, 0.124, 12.583], [1.891, 1.73, 6.376], [5.171, 9.845, 7.661], [1.968, 2.524, 10.879], [8.015, 0.734, 7.192], [0.844, 2.901, 6.88], [9.038, 6.703, 13.319], [9.223, 9.119, 6.025], [2.683, 10.059, 7.807], [0.941, 3.118, 8.494], [10.363, 8.072, 9.424], [8.04, 7.921, 9.287], [2.395, 0.167, 6.321], [2.517, 6.32, 12.181], [8.768, 8.21, 13.802], [8.362, 2.306, 7.013], [9.028, 3.199, 13.246], [4.749, 7.971, 5.604], [0.517, 7.113, 6.142], [4.431, 6.442, 5.988], [9.297, 6.888, 8.961], [0.293, 8.938, 8.141], [9.961, 3.225, 10.755], [5.069, 9.499, 6.062], [2.281, 7.165, 19.699], [8.952, 0.356, 18.104], [7.704, 9.105, 15.518], [3.742, 9.053, 21.698], [4.859, 7.305, 21.986], [6.224, 0.302, 23.459], [2.363, 3.928, 19.3], [3.74, 5.558, 21.698], [4.857, 0.304, 21.984], [8.12, 7.443, 16.441], [10.244, 6.042, 17.779], [7.523, 9.047, 23.087], [3.742, 2.056, 21.696], [10.262, 7.237, 19.948], [8.992, 5.551, 21.698], [6.268, 2.048, 21.5], [8.667, 0.298, 23.509], [9.996, 9.013, 18.049], [0.631, 9.203, 16.282], [2.274, 9.052, 23.091], [0.991, 5.546, 19.307], [3.418, 3.806, 23.51], [2.641, 1.668, 18.149], [7.664, 0.238, 19.686], [8.667, 3.796, 23.508], [4.857, 3.806, 21.984], [8.672, 7.3, 23.515], [7.519, 2.047, 23.085], [6.282, 1.898, 19.338], [5.358, 1.437, 14.902], [7.964, 2.266, 18.153], [2.271, 2.054, 23.086], [3.59, 7.252, 18.214], [0.975, 3.804, 23.46], [8.994, 9.047, 21.697], [0.914, 8.796, 19.451], [5.235, 2.458, 17.49], [10.111, 7.299, 21.99], [10.107, 3.799, 21.985], [1.022, 9.042, 21.507], [7.522, 5.548, 23.087], [4.75, 5.521, 17.976], [6.314, 9.13, 19.208], [3.423, 7.306, 23.517], [1.101, 2.208, 19.428], [1.746, 5.01, 14.418], [2.064, 3.193, 16.227], [5.477, 3.749, 19.843], [6.27, 9.046, 21.503], [6.23, 7.3, 23.46], [3.534, 3.796, 17.621], [1.891, 0.2, 15.799], [6.225, 3.802, 23.458], [2.271, 5.554, 23.09], [2.096, 8.798, 17.754], [1.018, 2.048, 21.502], [9.757, 3.91, 16.203], [0.632, 5.623, 15.849], [6.269, 5.549, 21.502], [4.851, 8.742, 17.812], [1.02, 5.548, 21.504], [10.372, 3.797, 19.812], [0.109, 0.301, 19.834], [3.418, 0.305, 23.509], [8.991, 2.047, 21.694], [4.314, 3.947, 15.507], [0.98, 7.299, 23.465], [0.976, 0.304, 23.46], [5.084, 0.336, 19.745], [6.21, 5.654, 19.377], [5.001, 7.301, 19.861], [10.108, 0.298, 21.985], [9.291, 5.675, 14.546], [1.535, 1.622, 16.705], [8.776, 3.981, 14.704], [4.249, 0.038, 16.656], [8.338, 3.716, 17.243], [7.192, 9.941, 17.412], [8.628, 6.767, 17.951], [2.257, 5.702, 17.386], [5.696, 2.899, 15.768], [5.639, 9.404, 15.044], [7.781, 5.096, 18.186], [7.469, 7.407, 19.16], [2.779, 3.663, 14.626], [8.994, 9.992, 12.319], [7.516, 0.096, 13.949], [7.315, 3.59, 15.699], [2.567, 2.409, 13.467], [0.082, 1.656, 17.69], [0.778, 7.538, 15.365]]}, "structure_after_r2SCAN": {"cell_angstrom": [10.5, 10.5, 29.0], "elements": "Si O O Si O O Si O O O O O O O O O O O Si Si O Si O O O O Si Si O O Si O O Si Si O Si O Si Si O O O O Si Si O O O O O O O Si Si O O O Si Si Si O O Si O O O Si O O O Si O Hf Hf O Hf O O O Hf O O Hf O O O O O O Hf Hf Hf O O O O Hf O Hf Hf O O Hf Hf O O Hf O Hf Hf O Hf O Hf O Hf O O O O O Hf O O Hf O O O Hf O O O O O O O O O O O Hf O Hf O Al Al Ca Al O Al O Al O O O Al Ca O O O O O", "tags": "1101100101110010011011110110010001000101000001111001001000110110100010101112221221122122211212112222111212211222211211112211221211212112212211121111111111111111111", "positions_angstrom": [[3.941, 9.824, 11.689], [3.562, 6.802, 9.908], [6.627, 9.704, 5.626], [9.321, 2.094, 11.891], [7.656, 6.135, 12.549], [6.718, 4.893, 7.82], [4.509, 2.993, 8.533], [5.887, 2.919, 9.363], [7.6, 8.615, 7.918], [9.285, 9.864, 16.03], [5.206, 5.924, 11.715], [9.1, 8.829, 10.167], [5.556, 5.339, 5.483], [1.045, 4.351, 6.144], [4.271, 9.879, 10.108], [8.348, 3.036, 8.484], [1.243, 9.675, 5.757], [7.341, 4.766, 10.404], [1.07, 6.203, 11.388], [0.204, 8.68, 6.534], [3.982, 8.263, 12.086], [5.827, -0.128, 14.038], [2.492, 0.005, 11.921], [0.983, 7.552, 10.423], [4.457, 6.346, 7.603], [8.267, 1.065, 11.37], [3.84, 6.783, 11.496], [7.862, 9.688, 6.703], [9.864, 2.401, 6.447], [1.101, 4.932, 10.412], [4.021, 10.445, 8.643], [7.293, 3.114, 6.035], [2.915, 6.08, 5.51], [0.846, 3.362, 10.093], [3.371, 5.82, 8.665], [4.822, 3.277, 6.954], [7.117, 3.914, 9.064], [0.176, 1.162, 12.409], [1.555, 5.878, 6.399], [6.756, 6.015, 11.235], [3.652, 4.265, 9.083], [3.831, 10.454, 5.522], [1.917, 5.953, 7.981], [3.85, 1.557, 8.732], [6.113, 4.17, 6.482], [1.784, 1.455, 12.196], [6.881, 7.318, 10.23], [10.288, 6.347, 12.337], [5.091, -0.01, 12.596], [1.891, 1.73, 6.376], [5.171, 9.845, 7.661], [1.911, 2.399, 10.864], [8.015, 0.734, 7.192], [0.844, 2.901, 6.88], [9.03, 6.485, 13.352], [9.223, 9.119, 6.025], [2.683, 10.059, 7.807], [0.941, 3.118, 8.494], [10.358, 8.014, 9.396], [8.033, 7.879, 9.264], [2.395, 0.167, 6.321], [2.489, 6.203, 12.171], [8.829, 7.991, 13.876], [8.362, 2.306, 7.013], [8.867, 2.95, 13.171], [4.749, 7.971, 5.604], [0.517, 7.113, 6.142], [4.431, 6.442, 5.988], [9.286, 6.852, 8.894], [0.293, 8.938, 8.141], [9.906, 3.071, 10.732], [5.069, 9.499, 6.062], [2.204, 6.727, 19.693], [8.877, -0.061, 18.113], [7.608, 8.746, 15.517], [3.694, 8.598, 21.696], [4.811, 6.85, 21.985], [6.176, -0.153, 23.457], [2.266, 3.507, 19.308], [3.692, 5.104, 21.697], [4.809, -0.151, 21.982], [7.987, 7.047, 16.391], [10.112, 5.607, 17.772], [7.475, 8.592, 23.086], [3.694, 1.601, 21.695], [10.2, 6.801, 19.948], [8.944, 5.096, 21.697], [6.22, 1.593, 21.499], [8.619, -0.157, 23.508], [9.922, 8.601, 18.049], [0.54, 8.809, 16.288], [2.226, 8.597, 23.09], [0.885, 5.12, 19.296], [3.37, 3.351, 23.509], [2.556, 1.294, 18.086], [7.586, -0.203, 19.686], [8.619, 3.341, 23.507], [4.808, 3.352, 21.983], [8.624, 6.845, 23.514], [7.471, 1.592, 23.083], [6.2, 1.452, 19.331], [5.243, 1.06, 14.982], [7.867, 1.833, 18.121], [2.223, 1.599, 23.085], [3.506, 6.816, 18.215], [0.927, 3.349, 23.459], [8.945, 8.592, 21.696], [0.835, 8.363, 19.444], [5.15, 2.081, 17.51], [10.063, 6.844, 21.988], [10.059, 3.344, 21.984], [0.974, 8.588, 21.506], [7.474, 5.094, 23.086], [4.638, 5.072, 18.005], [6.235, 8.681, 19.189], [3.375, 6.851, 23.516], [1.024, 1.788, 19.426], [1.706, 4.713, 14.4], [1.92, 2.831, 16.189], [5.414, 3.301, 19.862], [6.222, 8.591, 21.502], [6.182, 6.845, 23.459], [3.414, 3.369, 17.622], [1.779, -0.186, 15.784], [6.177, 3.348, 23.457], [2.223, 5.1, 23.089], [2.017, 8.388, 17.75], [0.97, 1.593, 21.501], [9.638, 3.516, 16.134], [0.55, 5.209, 15.846], [6.221, 5.094, 21.501], [4.767, 8.297, 17.79], [0.972, 5.093, 21.503], [10.284, 3.353, 19.808], [0.04, -0.13, 19.834], [3.369, -0.15, 23.507], [8.943, 1.592, 21.693], [4.212, 3.582, 15.538], [0.932, 6.844, 23.464], [0.928, -0.151, 23.458], [5.005, -0.11, 19.739], [6.118, 5.201, 19.37], [4.932, 6.861, 19.855], [10.059, -0.157, 21.984], [9.222, 5.356, 14.502], [1.418, 1.249, 16.667], [8.638, 3.678, 14.658], [4.112, -0.409, 16.64], [8.238, 3.27, 17.192], [7.095, 9.525, 17.417], [8.477, 6.301, 17.867], [2.14, 5.275, 17.396], [5.587, 2.534, 15.798], [5.554, 9.041, 14.974], [7.649, 4.646, 18.127], [7.381, 6.956, 19.114], [2.697, 3.344, 14.63], [8.93, 9.802, 12.347], [7.427, -0.193, 13.96], [7.2, 3.218, 15.666], [2.518, 2.131, 13.439], [-0.006, 1.259, 17.694], [0.678, 7.132, 15.414]]}, "run_times": ["melt and quench of 2 cells with the learned potential PET-MAD, 64 runs (163 atoms): 1,989 to 5,285 s each on 4 vCPUs (AMD EPYC, Intel Xeon).", "r²SCAN relaxation, 127 runs (163 atoms): 100 to 832 s each on 16 vCPUs (AMD EPYC, Intel Xeon).", "HSE06 single point, 4 runs (163 atoms): 403 to 799 s each on 16 vCPUs (AMD EPYC, Intel Xeon)."]}